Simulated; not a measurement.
{"material": "amorphous Ta₀.₉Hf₀.₁O₂.₄₅ on monolayer MoS₂", "family": "amorphous insulators on monolayer channels", "design": {"channel": "MoS2", "host": "Ta", "guest": "Hf", "share": 0.1, "nitrogen": 0}, "what": "one periodic stack of amorphous Ta₀.₉Hf₀.₁O₂.₄₅ and monolayer MoS₂, with two interfaces", "formula": "Hf3Mo12Ta28H8O80S24", "method": "A stack is periodic, with one perfect trigonal prismatic sheet of 12 formula units between the two faces of a film of the insulator. The film was melted and quenched alone by the learned potential PET-MAD, with every mass set to 25 u, and four hydrogens on each face, which extra anions balance (two H₂O in an oxide). Restraints kept it within 21 Å, the anions apart, and each hydrogen on an anion near its face. That potential, with D3's dispersion, laid the sheet on the film and set the stack's height. Then r²SCAN+rVV10 relaxed its atoms for up to about eight steps at Γ, and r²SCAN at one other k-point lined up the sheet and the film's middle by the potentials at their atoms. The insulator's edges are medians over 6 cells of the glass alone, which PET-MAD quenched and r²SCAN relaxed. They are from PBE0 with 1/ε∞ of exact exchange, in one snapshot of PET-MAD's zero-point and 300 K vibrations. The sheet is cut from the 2H crystal, as r²SCAN+rVV10 relaxes that. Its edges are the free sheet's in HSE06, each moved as spin–orbit coupling moves r²SCAN's. The code is our DFT code, but for the crystal, the spin–orbit shifts and the glass's ε∞, which are VASP's.", "check_against_measurements": {"summary": "This method failed its check, against 20 barriers for holes by photoemission on MoS₂ and WS₂ of one or more layers. A change of insulator was 1.31 eV off (root mean square), where 0.5 was allowed and predicting no change gives 1.28. The values were 1.0 eV off, and the worst, one each of TiO₂ and ZnO, 2.5 eV. Three changes of channel on silica were 0.95 eV off, against 0.57. Six conduction edges by internal photoemission were from 0.4 eV too low to 1.4 eV too high. These figures are from before hydrogen was tethered to the anions in the melt. The channel's gap, which the barrier for electrons subtracts, is unchecked, as are the density, the permittivity and the bonds.", "properties": {}}, "caveats": ["The barriers rest on the dipoles of the film's faces, which the potential and the assumed amount of hydrogen set, and the standard errors leave that out. The potential feels no long-range field, and nothing keeps a film unpolarised. So a stack's barriers are for the film's middle, between faces whose own can differ by 2 eV. An insulator that is grown on a sheet may meet it quite differently, and its screening of the sheet's gap isn't included.", "A stack has a gap if r²SCAN gives it over 0.3 eV at its one k-point. The others are averaged in, and the mean is unsound if they are the majority.", "By our own rule, a cell is partly crystallised if its cations' strongest Bragg peak is over half a perfect crystal's. Glassy ones have 0.15 to 0.4 of it, and some lie between.", "The hybrid's gaps of these glasses can miss those of real films by about 2 eV either way. Silica's is 9.9 eV against a measured 8.9 (Afanas'ev and Stesmans, 2000).", "The quick quench leaves defects in some films, such as molecules of water, or silicon with under four anions."], "this_stack": {"electron_barrier_ev": 1.3, "hole_barrier_ev": 2.232, "r2scan_gap_at_one_k_point_ev": 2.126}, "mean_of_all_stacks": {"electron_barrier_ev": 1.193, "hole_barrier_ev": 2.344, "percent_with_a_gap": 100.0}, "partly_crystallised": false, "strongest_bragg_peak_of_the_cations": 0.283, "closest_pair_across_without_hydrogen": {"atoms": "S–O", "angstrom": 2.99}, "hydrogens_on_no_anion": 0, "oxygens_with_two_or_more_hydrogens": 3, "quench_ps": 14.1, "structure_from_learned_potential": {"lattice_angstrom": [[11.0, 0.0, 0.0], [-5.5, 9.526, 0.0], [0.0, 0.0, 25.07]], "sites_fractional": [["Mo", 0.1487, 0.6626, 0.0678], ["S", 0.8149, 0.329, 0.0061], ["S", 0.8144, 0.3286, 0.1298], ["Mo", 0.3144, 0.9946, 0.0681], ["S", 0.9818, 0.6617, 0.0056], ["S", 0.9822, 0.6625, 0.1296], ["Mo", 0.1482, 0.1611, 0.0683], ["S", 0.8146, 0.8276, 0.0057], ["S", 0.8149, 0.8263, 0.1282], ["Mo", 0.3149, 0.4947, 0.0683], ["S", 0.9818, 0.162, 0.0058], ["S", 0.9814, 0.1626, 0.1294], ["Mo", 0.4809, 0.8276, 0.0679], ["S", 0.1486, 0.4955, 0.006], ["S", 0.1477, 0.496, 0.1299], ["Mo", 0.4811, 0.3282, 0.0683], ["S", 0.1491, 0.996, 0.0059], ["S", 0.1482, 0.9947, 0.13], ["Mo", 0.6468, 0.6603, 0.0677], ["S", 0.3135, 0.3273, 0.0068], ["S", 0.3147, 0.3283, 0.1305], ["Mo", 0.814, 0.9945, 0.0673], ["S", 0.481, 0.6611, 0.0059], ["S", 0.4817, 0.6618, 0.1302], ["Mo", 0.6476, 0.1611, 0.0676], ["S", 0.3153, 0.8289, 0.0059], ["S", 0.3148, 0.8284, 0.13], ["Mo", 0.8146, 0.4955, 0.0679], ["S", 0.4806, 0.1613, 0.0061], ["S", 0.4815, 0.1614, 0.1301], ["Mo", 0.9831, 0.8286, 0.0674], ["S", 0.6475, 0.4953, 0.0062], ["S", 0.6481, 0.4952, 0.1302], ["Mo", 0.9813, 0.3289, 0.0677], ["S", 0.6468, 0.9938, 0.0057], ["S", 0.6473, 0.9949, 0.1295], ["O", 0.0504, 0.4599, 0.7714], ["O", 0.8121, 0.3553, 0.8136], ["Ta", 0.0539, 0.5224, 0.5592], ["O", 0.2375, 0.2864, 0.8084], ["Ta", 0.3475, 0.3358, 0.5371], ["O", 0.5273, 0.9092, 0.6859], ["O", 0.0178, 0.6919, 0.3226], ["O", 0.0465, 0.406, 0.4951], ["Ta", 0.8421, 0.3127, 0.324], ["O", 0.9257, 0.5824, 0.5648], ["Ta", 0.8036, 0.1848, 0.8325], ["O", 0.6066, 0.5918, 0.8412], ["O", 0.9908, 0.6749, 0.7589], ["O", 0.1782, 0.2162, 0.4812], ["O", 0.3308, 0.5797, 0.8253], ["Ta", 0.2738, 0.8451, 0.4746], ["O", 0.4318, 0.9874, 0.512], ["O", 0.0782, 0.1477, 0.2967], ["O", 0.8979, 0.0171, 0.7379], ["O", 0.532, 0.4671, 0.5561], ["Ta", 0.2882, 0.1752, 0.6494], ["O", 0.4477, 0.7754, 0.5978], ["O", 0.1093, 0.981, 0.7864], ["Ta", 0.7764, 0.8587, 0.4937], ["Ta", 0.4743, 0.0231, 0.3403], ["O", 0.2922, 0.4765, 0.5668], ["Ta", 0.4279, 0.6256, 0.4279], ["O", 0.7866, 0.1111, 0.6473], ["O", 0.6471, 0.1883, 0.3532], ["O", 0.79, 0.7451, 0.5461], ["Ta", 0.3441, 0.5944, 0.6251], ["O", 0.1174, 0.7306, 0.4146], ["O", 0.7015, 0.4622, 0.7441], ["Ta", 0.7695, 0.268, 0.6328], ["O", 0.7402, 0.8574, 0.6373], ["O", 0.3308, 0.3863, 0.2847], ["O", 0.0587, 0.4526, 0.3137], ["O", 0.9273, 0.3382, 0.5871], ["O", 0.3676, 0.0173, 0.7582], ["O", 0.6876, 0.9257, 0.5434], ["O", 0.7788, 0.6069, 0.3818], ["O", 0.3094, 0.8121, 0.3273], ["Ta", 0.9737, 0.8008, 0.3812], ["Ta", 0.2349, 0.5811, 0.7608], ["Ta", 0.5347, 0.1778, 0.534], ["Ta", 0.7113, 0.409, 0.4274], ["O", 0.2608, 0.5466, 0.3775], ["O", 0.6341, 0.3402, 0.9028], ["O", 0.6472, 0.0485, 0.7924], ["O", 0.9636, 0.1686, 0.8218], ["Ta", 0.5847, 0.5076, 0.6997], ["O", 0.6602, 0.2503, 0.473], ["O", 0.6849, 0.3443, 0.5783], ["O", 0.2878, 0.2747, 0.3749], ["Ta", 0.411, 0.461, 0.8299], ["O", 0.631, 0.7632, 0.28], ["O", 0.5997, 0.0971, 0.5905], ["Ta", 0.5343, 0.0406, 0.7333], ["Ta", 0.7356, 0.5541, 0.5663], ["Ta", 0.8351, 0.8555, 0.6983], ["O", 0.5186, 0.5921, 0.3673], ["O", 0.3812, 0.0176, 0.4055], ["O", 0.5457, 0.3532, 0.3875], ["O", 0.3735, 0.4793, 0.4728], ["O", 0.4605, 0.3182, 0.6735], ["O", 0.6263, 0.203, 0.6946], ["Ta", 0.4432, 0.3274, 0.3218], ["Ta", 0.151, 0.6555, 0.3504], ["Ta", 0.0268, 0.2424, 0.465], ["O", 0.5445, 0.9951, 0.2655], ["O", 0.9931, 0.8458, 0.685], ["O", 0.5872, 0.9277, 0.3576], ["Hf", 0.1796, 0.3617, 0.3352], ["O", 0.7004, 0.7011, 0.7351], ["O", 0.1226, 0.9839, 0.3731], ["O", 0.904, 0.8392, 0.4446], ["O", 0.7564, 0.1591, 0.9002], ["O", 0.7288, 0.5706, 0.6406], ["O", 0.4972, 0.5826, 0.6525], ["O", 0.6179, 0.7515, 0.4538], ["O", 0.7912, 0.3713, 0.2695], ["Hf", 0.1602, 0.8739, 0.7327], ["O", 0.4569, 0.465, 0.7572], ["O", 0.2535, 0.7511, 0.7455], ["O", 0.741, 0.5218, 0.4851], ["O", 0.1609, 0.5901, 0.6202], ["O", 0.4089, 0.1474, 0.3047], ["O", 0.6126, 0.482, 0.2889], ["Ta", 0.8804, 0.4843, 0.7521], ["O", 0.1836, 0.9537, 0.4783], ["O", 0.8357, 0.1365, 0.3035], ["O", 0.882, 0.4161, 0.6832], ["O", 0.3995, 0.1946, 0.578], ["Ta", 0.0876, 0.1341, 0.7739], ["O", 0.2082, 0.2311, 0.593], ["O", 0.4115, 0.3736, 0.8945], ["Ta", 0.68, 0.6501, 0.3268], ["O", 0.8613, 0.8294, 0.3297], ["O", 0.4205, 0.2435, 0.4846], ["O", 0.8236, 0.9775, 0.2289], ["O", 0.183, 0.6978, 0.5206], ["O", 0.1714, 0.1855, 0.7045], ["O", 0.3766, 0.7619, 0.4419], ["O", 0.8687, 0.4228, 0.3909], ["O", 0.2696, 0.5219, 0.6976], ["O", 0.2566, 0.9974, 0.6648], ["Ta", 0.6737, 0.9523, 0.2915], ["O", 0.8801, 0.0652, 0.4788], ["Ta", 0.631, 0.9383, 0.6128], ["O", 0.026, 0.2579, 0.3925], ["Hf", 0.2705, 0.1173, 0.4291], ["H", 0.9776, 0.0966, 0.3032], ["H", 0.8886, 0.0656, 0.2116], ["H", 0.8089, 0.9027, 0.2041], ["H", 0.1137, 0.0896, 0.3123], ["H", 0.4861, 0.3528, 0.9042], ["H", 0.6631, 0.645, 0.811], ["H", 0.6594, 0.268, 0.9079], ["H", 0.69, 0.3943, 0.8729]]}, "structure_after_r2scan": {"lattice_angstrom": [[11.0, 0.0, 0.0], [-5.5, 9.526, 0.0], [0.0, 0.0, 25.07]], "sites_fractional": [["Mo", 0.1418, 0.6303, 0.0742], ["S", 0.8078, 0.2982, 0.0116], ["S", 0.8084, 0.297, 0.1364], ["Mo", 0.3087, 0.9635, 0.0744], ["S", 0.9749, 0.6297, 0.0118], ["S", 0.9753, 0.6303, 0.1366], ["Mo", 0.1425, 0.13, 0.074], ["S", 0.8079, 0.7959, 0.0118], ["S", 0.8083, 0.7959, 0.1354], ["Mo", 0.308, 0.4631, 0.0743], ["S", 0.9755, 0.1308, 0.0113], ["S", 0.9764, 0.1328, 0.1348], ["Mo", 0.4749, 0.7965, 0.0741], ["S", 0.1424, 0.4644, 0.0116], ["S", 0.1412, 0.4635, 0.1364], ["Mo", 0.4751, 0.2969, 0.0744], ["S", 0.1425, 0.9634, 0.0117], ["S", 0.1419, 0.9634, 0.1366], ["Mo", 0.6404, 0.6291, 0.0743], ["S", 0.3082, 0.2963, 0.0123], ["S", 0.3083, 0.2964, 0.1367], ["Mo", 0.8081, 0.9637, 0.0735], ["S", 0.4745, 0.6295, 0.0118], ["S", 0.4741, 0.6296, 0.1367], ["Mo", 0.6421, 0.1306, 0.0739], ["S", 0.3085, 0.797, 0.0119], ["S", 0.3086, 0.7967, 0.1367], ["Mo", 0.8079, 0.4638, 0.0744], ["S", 0.4748, 0.1301, 0.012], ["S", 0.4758, 0.1303, 0.1366], ["Mo", 0.9759, 0.7967, 0.074], ["S", 0.6411, 0.464, 0.0122], ["S", 0.6413, 0.4632, 0.137], ["Mo", 0.9748, 0.2984, 0.0735], ["S", 0.6412, 0.9633, 0.0115], ["S", 0.6417, 0.9635, 0.1359], ["O", 0.0526, 0.4708, 0.7674], ["O", 0.817, 0.37, 0.8129], ["Ta", 0.0562, 0.5357, 0.5573], ["O", 0.2466, 0.2854, 0.8057], ["Ta", 0.3495, 0.3457, 0.5351], ["O", 0.5257, 0.9189, 0.6819], ["O", 0.0234, 0.7078, 0.3194], ["O", 0.0511, 0.4191, 0.4934], ["Ta", 0.8487, 0.3225, 0.3239], ["O", 0.9266, 0.5937, 0.5634], ["Ta", 0.8078, 0.1971, 0.8291], ["O", 0.6047, 0.5871, 0.8409], ["O", 0.9908, 0.685, 0.7566], ["O", 0.1842, 0.2314, 0.4776], ["O", 0.3251, 0.5808, 0.8252], ["Ta", 0.2775, 0.8592, 0.4724], ["O", 0.432, 0.9992, 0.5112], ["O", 0.077, 0.163, 0.2984], ["O", 0.9003, 0.0205, 0.7341], ["O", 0.5344, 0.4797, 0.5536], ["Ta", 0.2888, 0.1842, 0.6468], ["O", 0.4536, 0.787, 0.5928], ["O", 0.108, 0.985, 0.7839], ["Ta", 0.7811, 0.8721, 0.4914], ["Ta", 0.4803, 0.0325, 0.3383], ["O", 0.2943, 0.4854, 0.5656], ["Ta", 0.432, 0.6396, 0.4262], ["O", 0.7889, 0.1226, 0.646], ["O", 0.6532, 0.1951, 0.3531], ["O", 0.7943, 0.7576, 0.5437], ["Ta", 0.3485, 0.6082, 0.6225], ["O", 0.1216, 0.7435, 0.4114], ["O", 0.6996, 0.4698, 0.7419], ["Ta", 0.7715, 0.2793, 0.6306], ["O", 0.7421, 0.8681, 0.6354], ["O", 0.3368, 0.3975, 0.2811], ["O", 0.0633, 0.4649, 0.3117], ["O", 0.9308, 0.3515, 0.5854], ["O", 0.3686, 0.0288, 0.7549], ["O", 0.6963, 0.9411, 0.5411], ["O", 0.7833, 0.6147, 0.3795], ["O", 0.3146, 0.8244, 0.3244], ["Ta", 0.9783, 0.8134, 0.3792], ["Ta", 0.2379, 0.5905, 0.759], ["Ta", 0.5399, 0.1914, 0.5316], ["Ta", 0.7152, 0.4216, 0.425], ["O", 0.2684, 0.5629, 0.3749], ["O", 0.6005, 0.3114, 0.8997], ["O", 0.6532, 0.0663, 0.7868], ["O", 0.9691, 0.1815, 0.817], ["Ta", 0.582, 0.5183, 0.6998], ["O", 0.6635, 0.2605, 0.4708], ["O", 0.6866, 0.3573, 0.5766], ["O", 0.2939, 0.2888, 0.3719], ["Ta", 0.4065, 0.4649, 0.8303], ["O", 0.628, 0.7659, 0.2782], ["O", 0.607, 0.1101, 0.5868], ["Ta", 0.5347, 0.0521, 0.7292], ["Ta", 0.737, 0.567, 0.5657], ["Ta", 0.8391, 0.8595, 0.6948], ["O", 0.5226, 0.6009, 0.3666], ["O", 0.3842, 0.0272, 0.403], ["O", 0.5485, 0.3608, 0.3843], ["O", 0.3767, 0.4932, 0.4711], ["O", 0.4591, 0.3309, 0.6711], ["O", 0.6234, 0.2144, 0.6902], ["Ta", 0.4476, 0.3355, 0.3181], ["Ta", 0.1545, 0.6681, 0.3471], ["Ta", 0.0319, 0.2568, 0.4621], ["O", 0.5487, 0.0027, 0.2634], ["O", 0.9992, 0.8533, 0.68], ["O", 0.5933, 0.9358, 0.3552], ["Hf", 0.1901, 0.3781, 0.3322], ["O", 0.7036, 0.7105, 0.7337], ["O", 0.123, 0.9995, 0.3707], ["O", 0.9068, 0.8478, 0.4424], ["O", 0.7572, 0.1628, 0.8959], ["O", 0.73, 0.5864, 0.6393], ["O", 0.5009, 0.5981, 0.6511], ["O", 0.6225, 0.7653, 0.4517], ["O", 0.7937, 0.3825, 0.2712], ["Hf", 0.163, 0.8834, 0.7298], ["O", 0.4543, 0.4824, 0.7557], ["O", 0.2568, 0.7617, 0.7453], ["O", 0.7418, 0.5306, 0.4833], ["O", 0.1668, 0.608, 0.6171], ["O", 0.4163, 0.1557, 0.3022], ["O", 0.6162, 0.4908, 0.2866], ["Ta", 0.8803, 0.4945, 0.7505], ["O", 0.1865, 0.9679, 0.4747], ["O", 0.8376, 0.1457, 0.3003], ["O", 0.8818, 0.4262, 0.6817], ["O", 0.4037, 0.209, 0.5753], ["Ta", 0.0891, 0.1397, 0.7711], ["O", 0.2074, 0.2368, 0.5894], ["O", 0.4009, 0.387, 0.8978], ["Ta", 0.6816, 0.6579, 0.3251], ["O", 0.8607, 0.8383, 0.3293], ["O", 0.4256, 0.2561, 0.482], ["O", 0.8369, 0.9715, 0.2337], ["O", 0.1821, 0.7106, 0.5174], ["O", 0.1706, 0.1934, 0.7014], ["O", 0.3813, 0.7768, 0.44], ["O", 0.8741, 0.4323, 0.3907], ["O", 0.2708, 0.5352, 0.6944], ["O", 0.2628, 0.0083, 0.6612], ["Ta", 0.6769, 0.9578, 0.2886], ["O", 0.8866, 0.0773, 0.4745], ["Ta", 0.6349, 0.9499, 0.6105], ["O", 0.0322, 0.2767, 0.3898], ["Hf", 0.2772, 0.1313, 0.4261], ["H", 0.9755, 0.1313, 0.3004], ["H", 0.9059, 0.0545, 0.2142], ["H", 0.8217, 0.8892, 0.2133], ["H", 0.0925, 0.0961, 0.3198], ["H", 0.4588, 0.3472, 0.9088], ["H", 0.6627, 0.6396, 0.8108], ["H", 0.6364, 0.2478, 0.9059], ["H", 0.6702, 0.3847, 0.8775]]}, "definitions": "The barrier for holes is the channel's valence edge less the insulator's, and that for electrons is the insulator's conduction edge less the channel's. By our own rule, the glass's valence edge passes over one filled level for every 20 anions, which in oxides usually puts it 0.2 to 0.7 eV under the highest, and with nitrogen can put it further. Its conduction edge passes over up to as many empty levels that are spread over fewer than ten atoms.", "run_times": ["r²SCAN and HSE06 on the channel in our DFT code, 2 runs (3 to 12 atoms): 8 to 30 s each on 16 vCPUs (AMD EPYC, Intel Xeon).", "melt, quench and vibrations of the glass with PET-MAD, 6 runs (100 atoms): 1,590 to 1,985 s each on 4 vCPUs (AMD EPYC).", "r²SCAN relaxation of the glass in our DFT code, 6 runs (100 atoms): 165 to 435 s each on 16 vCPUs (AMD EPYC, Intel Xeon).", "levels of the glass in our DFT code, once with HSE06 and twice with dielectric-dependent PBE0, 6 runs (100 atoms): 236 to 501 s each on 16 vCPUs (AMD EPYC).", "melt and quench of the film with PET-MAD, 16 runs (119 atoms): 1,357 to 2,271 s each on 4 vCPUs (AMD EPYC, Intel Xeon).", "relaxation of the sheet on the film with PET-MAD and D3, 16 runs (155 atoms): 177 to 1,495 s each on 4 vCPUs (AMD EPYC, Intel Xeon).", "r²SCAN+rVV10 relaxation of the stack in our DFT code, 16 runs (155 atoms): 76 to 214 s each on 16 vCPUs (AMD EPYC, Intel Xeon)."]}